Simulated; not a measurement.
{"formula": "LaOSe", "space_group": "I4/mmm", "property": "band gap", "method": {"name": "HSE06, without phonons or spin–orbit coupling", "program": "dft", "known_error": "In our tests HSE06 closed several narrow gaps, of up to 0.3 eV, and an optical one of 0.75 eV. A zero can also be false where the real crystal has a lower symmetry."}, "notes": ["The calculation keeps the crystal's symmetry, so it could miss a gap that needs orbitals or charges to order, or atoms to pair."], "structure": {"cell": {"a": 4.24, "c": 14.391}, "sites": [["La", "4e", 0, 0, 0.1687], ["O", "4d", 0, 0.5, 0.25], ["Se", "4c", 0, 0.5, 0]], "relaxed_in": "r²SCAN", "starting_structure": "a calculated one from the Alexandria database"}, "values": {"band_gap_eV": 0.0}, "ground_state": {"method": "r²SCAN", "program": "dft", "energy_above_hull_meV_per_atom": 130, "band_gap_eV": 0.0, "magnetic_order": "none"}, "notes_on_the_results": {"notes": ["The remaining notes are on the crystal's structure and ground state.", "Another structure of this formula, one built by analogy with a form of LaOS, in space group Cmce, lies 101 meV per atom below the crystal."]}, "run_times": {"this_property": ["HSE06 single point with band energies (6 atoms, 147 k-points, bands at 7 k-points): 10 s on 16 vCPUs (AMD EPYC)."]}}